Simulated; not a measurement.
{"formula": "Ti5Ir4Ga", "space_group": "P4/mmm", "property": "relaxed structure and formation energy", "method": {"name": "r²SCAN", "program": "dft", "known_error": "On alloys and other crystals with few anions or none in our tests, it missed measured formation enthalpies by 0.05 eV per atom and volumes by 1.5% on average. Its competing phases and elements may have used any of our builds. Put on one zero, their energies agreed within 0.13 meV per atom in nine of ten, but about one magnetic run in fifty ended in another state."}, "notes": ["A learned potential took the relaxation's first steps, and DFT finished it. No distortion of lower symmetry was looked for, except any that an order of spins or orbitals brings, so the crystal may be unstable against one.", "The values with spin–orbit coupling rest on a further run, with no atom moved and the spins started along c. All the others leave it out.", "The hull is built from a list of measured and predicted phases of these elements, in the same method. Most of those were relaxed by a learned potential and then loosely by DFT, which in a few left the potential's cell as it was.", "In our tests the cohesive energies of 22 transition metals missed by 0.4 eV per atom on average, and a compound carries its elements' errors in proportion.", "The states at the Fermi level are averaged over about 0.1 eV.", "A label such as Ti1 counts that element's sites, in the structure's order.", "The formation energy is relative to ω-Ti (lower in r²SCAN than its usual form), fcc Ir and α-Ga.", "Our list of phases has no other structure of this formula, so none was compared."], "caution": "Some of these results are doubtful; see the notes after them.", "values": {"formation_energy_eV_per_atom": -0.777, "energy_above_hull_meV_per_atom": 99, "cohesive_energy_eV_per_atom": 6.25, "band_gap_eV": 0.0, "states_at_fermi_level_per_eV_per_atom": 0.97, "unenhanced_sommerfeld_coefficient_mJ_per_K2_per_mol_of_atoms": 2.29, "density_g_per_cm3": 11.89, "volume_Å3_per_atom": 15.05, "magnetic_order": "ferromagnetic", "kind_of_order_is_decided_in_this_method": false, "net_moment_μB_per_formula_unit": 0.34, "formation_energy_with_spin_orbit_eV_per_atom": -0.773, "band_gap_with_spin_orbit_eV": 0.0, "dimensions_of_bonding": 3, "is_polar": false, "nearest_neighbours_Å": {"Ti–Ir": 2.67, "Ti–Ga": 2.73}, "neighbours": {"Ti1": "8 Ir at 2.71 Å and 6 Ti (2 at 2.85 and 4 at 3.24 Å)", "Ti2": "8 Ir (4 at 2.69 and 4 at 2.73 Å) and 6 Ti (2 at 2.85 and 4 at 3.24 Å)", "Ti3": "4 Ir at 2.67 Å, 4 Ga at 2.73 Å and 6 Ti (1 at 2.85, 1 at 2.96 and 4 at 3.24 Å)", "Ir1": "8 Ti (4 at 2.69 and 4 at 2.71 Å) and 2 Ir at 2.88 and 2.89 Å", "Ir2": "8 Ti (4 at 2.67 and 4 at 2.73 Å), 1 Ga at 2.85 Å and 1 Ir at 2.88 Å", "Ga": "8 Ti at 2.73 Å and 2 Ir at 2.85 Å"}, "shortest_distances_of_other_pairs_Å": {"Ga–Ga": 3.24}, "lowest_mixture_of_other_formulas": [{"formula": "TiIr", "space_group": "Cmmm", "share_of_atoms": 0.4, "formation_energy_eV_per_atom": -0.957, "structure_is_from": "OQMD"}, {"formula": "Ti2Ir", "space_group": "I4/mmm", "share_of_atoms": 0.3, "formation_energy_eV_per_atom": -0.781, "structure_is_by_analogy": true}, {"formula": "TiIrGa", "space_group": "P-62m", "share_of_atoms": 0.3, "formation_energy_eV_per_atom": -0.865, "structure_is_from": "Alexandria"}], "energy_above_that_mixture_meV_per_atom": 99}, "structure": {"cell": {"a": 3.238, "c": 14.353}, "sites": [["Ti", "1a", 0, 0, 0], ["Ti", "2g", 0, 0, 0.1984], ["Ti", "2g", 0, 0, 0.397], ["Ir", "2h", 0.5, 0.5, 0.1005], ["Ir", "2h", 0.5, 0.5, 0.3013], ["Ga", "1d", 0.5, 0.5, 0.5]], "relaxed_in": "r²SCAN", "before_relaxation": {"source": "a calculated one from the Alexandria database", "space_group": "P4/mmm", "cell": {"a": 3.246, "c": 14.517}, "sites": [["Ti", "1a", 0, 0, 0], ["Ti", "2g", 0, 0, 0.198], ["Ti", "2g", 0, 0, 0.3966], ["Ir", "2h", 0.5, 0.5, 0.1002], ["Ir", "2h", 0.5, 0.5, 0.3002], ["Ga", "1d", 0.5, 0.5, 0.5]]}}, "notes_on_the_results": {"notes": ["The magnetic order is undecided, since the lowest states are too close to rank with confidence. DFT often gives a metal weak moments that the real one lacks, so this one's may not be real.", "Its states at the Fermi level have no value with spin–orbit coupling, since the ground state and the further runs with it and without it don't all have the same net moment, which may or may not be the coupling's doing."]}, "run_times": {"relaxation_and_ground_state": ["The learned potential PET-MAD, first guess at the structure, which DFT may not use (10 atoms): 11 s on 4 vCPUs (Intel Xeon).", "r²SCAN single point, 14 runs (10 atoms): from 11 s (256 k-points, light settings) to 68 s (576 k-points, spin-polarised) on 4 vCPUs (Intel Xeon), summing to 7.1 min.", "r²SCAN relaxation (10 atoms, 256 k-points, spin-polarised, 10 steps): 47 s on 16 vCPUs (Intel Xeon).", "r²SCAN single point with band energies (10 atoms, 576 k-points, bands at 162 k-points, spin-polarised): 40 s on 16 vCPUs (Intel Xeon).", "r²SCAN single point with density of states (10 atoms, 162 k-points, 1,296-point k-mesh for the density of states, spin-polarised): 24 s on 16 vCPUs (Intel Xeon).", "r²SCAN+SOC single point with density of states (10 atoms, 162 k-points, 1,296-point k-mesh for the density of states): 57 s on 16 vCPUs (Intel Xeon).", "Together these used 74 vCPU-minutes."]}}